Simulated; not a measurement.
{"formula": "La5Ge2As", "space_group": "I4/mcm", "property": "orbital make-up of the electronic states", "method": {"name": "r²SCAN, with Löwdin's projections of the states", "program": "our DFT code", "known_error": "In our tests on 61 crystals, our DFT code and VASP agreed within 0.05 eV on a centre and 1 point on a share nine times in ten, but another choice of orbitals often changes a share by 10 to 60% of itself, and typically moves a centre by 0.1 eV, or by 0.3 for an early metal's d and 0.7 for a metal's p."}, "notes": ["Our DFT code projects the states on free atoms' orbitals, made orthogonal by Löwdin's method, and our own script averages over energy, so counts and shares are approximate.", "A shell's centre is the mean energy of the middle 80% of its filled states, over all its element's atoms, and its marks are the means around their 10% and 90% points. Its count includes its share of the bonds, so a formally empty shell has one too.", "Energies are from the Fermi level, and states are counted down to −12 eV, or −17 for La 5d, Ge 4s, Ge 4p, As 4s and As 4p. A shell may have gaps between its marks, so its centre is a mean and needn't be a level. Weight in a distant band can pull a mark far out, and the centre too.", "Densities of states are of both spins, and are converged to about 5%, except beside narrow peaks and in dips. Those at the Fermi level are averaged over about 0.1 eV, so beside a steep edge they take in its tail.", "The rest of the states lies in shells that aren't named, such as most elements' outer s, or in no orbital, as between the atoms. Most metals' empty p shells aren't projected on, so their neighbours' counts and shares take in part of that weight.", "The d shell of La is wide enough to take in part of the neighbours' states, so its weight in the filled states and at the Fermi level can be too high.", "The f shell of La is empty in the free atom, so its count is mixed in from other states, and its weight in the filled states and at the Fermi level depends much on the projection.", "The remaining notes are on the crystal's structure and ground state.", "r²SCAN can give a metal moments that are too large, or that the real one lacks, and can choose the wrong order."], "caution": "The crystal's structure or ground state is in some doubt; see the notes after the results.", "values": {"filled_shells": {"La 5d": {"electrons_per_atom": 2.2, "centre_eV": -1.67, "lower_mark_eV": null, "upper_mark_eV": -0.2}, "La 4f": {"electrons_per_atom": 0.1, "centre_eV": -1.39, "lower_mark_eV": -4.0, "upper_mark_eV": -0.2}, "Ge 4s": {"electrons_per_atom": 1.3, "centre_eV": -8.05, "lower_mark_eV": -8.8, "upper_mark_eV": -6.6}, "Ge 4p": {"electrons_per_atom": 2.8, "centre_eV": -1.99, "lower_mark_eV": -3.2, "upper_mark_eV": -0.9}, "As 4s": {"electrons_per_atom": 1.5, "centre_eV": -10.77, "lower_mark_eV": -10.9, "upper_mark_eV": -10.6}, "As 4p": {"electrons_per_atom": 3.8, "centre_eV": -2.9, "lower_mark_eV": -3.5, "upper_mark_eV": -1.9}}, "states_at_the_fermi_level_per_eV_per_atom": 0.64, "mean_states_per_eV_per_atom_in_ranges_from_the_fermi_level": {"−1.5 to 0 eV": 0.61, "−0.3 to 0 eV": 0.82, "0 to 0.3 eV": 0.97, "0 to 1.5 eV": 1.18}, "shares_at_the_fermi_level_percent": {"La 5d": 79, "La 4f": 8, "Ge 4p": 5, "As 4p": 2, "the rest": 5}, "states_at_the_fermi_level_per_eV_per_atom_of_its_element": {"La 5d": 0.81, "La 4f": 0.078, "Ge 4s": 0.011, "Ge 4p": 0.14, "As 4s": 0.011, "As 4p": 0.088}}, "structure": {"cell": {"a": 8.13, "c": 13.911}, "sites": [["La", "4c", 0, 0, 0], ["La", "16l", 0.1693, 0.6693, 0.1479], ["Ge", "8h", 0.3714, 0.8714, 0], ["As", "4a", 0, 0, 0.25]], "relaxed_in": "r²SCAN", "starting_structure": "a calculated one from the Alexandria database"}, "ground_state": {"method": "r²SCAN", "program": "our DFT code", "energy_above_hull_meV_per_atom": 91, "magnetic_order": "antiferromagnetic", "kind_of_order_is_decided_in_this_method": false}, "notes_on_the_results": {"notes": ["Part of La 5d lies far down, among the s bands, which pull its lower mark down to −5.6 eV, so that isn't given as a value.", "Within 1.5 eV of the Fermi level the density of states, per eV and atom and averaged over about 0.1 eV, is highest (1.93) at the upper end of that range. Within 1.5 eV of the Fermi level it is lowest (0.31) at −1.25 eV.", "The remaining notes are on the crystal's structure and ground state.", "The magnetic order is undecided, since the lowest states are too close to rank with confidence."]}, "run_times": {"this_property": ["Our DFT code, r²SCAN single point with density of states (32 atoms, 75 k-points, 320-point k-mesh for the density of states, spin-polarised): 6.6 min on 16 vCPUs (Intel Xeon)."]}}